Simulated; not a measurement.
{"title": "A matched pair for the selective deposition of Ru: Ru(dmpd)₂, with SiMe₃(NMe₂) as the inhibitor, on Cu(111) and on SiOCH", "precursor": "Ru(dmpd)₂ [bis(2,4-dimethylpentadienyl)ruthenium]", "inhibitor": "SiMe₃(NMe₂) [(dimethylamino)trimethylsilane]", "co-reactant": "H₂ [hydrogen]", "series": ["Selective deposition: each precursor, after SiMe₃(NMe₂) [(dimethylamino)trimethylsilane], on two surfaces. The first is bare Cu(111), and the second is methylated amorphous SiO₂ (a model of SiOCH), with 2.8 Si–CH₃ and 1.4 OH per nm²", "Selective deposition: Ru(dmpd)₂ [bis(2,4-dimethylpentadienyl)ruthenium], after each inhibitor, on two surfaces. The first is bare Cu(111), and the second is methylated amorphous SiO₂ (a model of SiOCH), with 2.8 Si–CH₃ and 1.4 OH per nm²"], "method": "Plane-wave PAW DFT, on periodic slabs. Learned potentials quenched any glass and proposed the poses and paths, and r²SCAN+rVV10 refined the lowest, so it gives the structures, bond lengths and charges. The other functionals' energies are single points on those structures, with hybrids only where the slab has a gap. A lower pose or path may exist, and only a few sorts of first reaction were searched. On a layer those were up to three sorts at what is left of the surface, and one attack on the inhibitor.", "known_errors": "Such calculations failed our test of whether they predict a measured selectivity. A kinetic rule, which we fixed beforehand, turned their energies into a call of growth on one surface, on the other, or with no selectivity. It was right for 22 of 50 published cases (44%), where always saying “no selectivity” is right for 25. Of the 25 selective cases it got 6 and had 3 backwards, and it called 9 of the other 25 selective. Where all the functionals agreed it was right for 19 of 38. On 24 further cases it got 11, as does that same guess. This tests the slabs, the energies and that rule together, and says nothing of any one energy's accuracy. The simpler comparisons of rates that are given here weren't tested themselves, and neither they nor the methods' agreement should be read as a forecast of whether or where a film grows. Each surface is one small, ideal patch, which is taken to stay as it is. A rate is that of the most reactive site that was found, however scarce, so a face with few such sites can seem as reactive as one with many. Steps, grain boundaries, dirt, later reactions, the precursor's decomposition in the gas and the growth of nuclei are left out, so a ratio of first steps' rates isn't a film's selectivity. This method's transition states missed our check against measurements: r²SCAN+rVV10 put 18 of 19, mostly of small molecules on silicon and metals, lower against the gas than experiments do, and was off by 0.38 eV on average (76% of their mean size, or 3.7 decades in a rate at 250 °C), and rev-vdW-DF2 by 0.30 eV (59%). A second check judged r²SCAN+rVV10's mean errors by pass marks that we fixed beforehand. Its measurements are mostly of small molecules, and its desorptions mostly of weakly bound ones, near 200 K. The 55 free-energy barriers to desorption from metals were 22% off, mostly too high, which passes, but is no better than guessing one value for all (rev-vdW-DF2 was 30% off, mostly too low, and misses). Without Au and Ag r²SCAN+rVV10's error is 32%, which would miss. The 31 on bare oxides and graphite were 18% off, which passes (rev-vdW-DF2 was 29% off, and misses). The 20 prefactors of desorption were 1.5 decades off, mostly too high, which only just passes, but is no better than guessing one value for all. The 16 free-energy barriers to a first reaction on metals were 26% off, mostly too low, which misses (rev-vdW-DF2 was 26% off, mostly too low, and misses). The 14 free-energy barriers to a layer's decomposition on metals were 51% off, mostly too high, which misses, and is no better than guessing one value for all (rev-vdW-DF2 was 50% off, and misses). The worst was four times too high, in a perfect layer that left its fragments no free site, and 3 more layers gave no value. The 10 chances that a precursor reacts at a collision were 4.2 decades off, too high in 8, which misses, and is no better than guessing one value for all (rev-vdW-DF2 was 4.0 decades off, too high in 8, and misses). About half of those references are our estimates from the dose that saturates a face, whereas the calculation is for its best site. The 12 chances that H₂ or CH₄ reacts at a collision with a metal were 1.6 decades off, too high in 12, which passes (rev-vdW-DF2 was 1.0 decades off, too high in 10, and passes). The 43 full layers' densities were 27% off, which misses. On metals the outcome was right for 42 of 43 molecules that react on heating, and 18 of 27 that leave whole, which misses. Another 5 of its slowest cases hadn't ended. No rate was checked for a precursor of Mo, Ru or Hf, on a native oxide, or for any precursor on a layer. The SiOCH slab may not be in its lowest form. ", "definitions": "Energies are electronic ones, in eV, with no zero-point term. A binding energy, a top and a reaction energy count from the surface and the molecule apart, and are negative where they lie lower. A reaction's top is its highest saddle, or what stands in for one, and its products may lie higher still. Its barrier is that top above the whole molecule's bound state, as it's given. No barrier was searched between that state and the gas or a path's start, so the desorption barrier is taken as the binding's size. A reaction's values are those of the site where its path was followed, and its product may lie lower at another. A table of the fastest reaction's rates takes each method's own fastest at each temperature. But on a layer each reaction's way in from the gas was followed too, and gives the top where it's the harder step. A layer's loss counts from the intact layer, with any co-reactant apart. It's that of one of the better-held molecules, so a weaker one may go sooner, and the last ones later. A method that has no value for it is given r²SCAN+rVV10's in the fates. Those and the uptakes are a freshly dosed layer's, before any co-reactant. A star marks what is bound to the surface, and ·H a molecule or ligand that has taken up a hydrogen.", "rates": {"about": "Rates are by transition-state theory, from each named method's energies on r²SCAN+rVV10's structures, with a value for each temperature. The spread is the range of the methods' logarithms. rev-vdW-DF2 and optB88-vdW are close kin, so their agreement shows little. Gases are ideal, with their translation, rigid rotation, symmetry number and spin. Calculated vibrations are r²SCAN+rVV10's harmonic ones, of the whole molecule and of the surface's light atoms that it engages. A small imaginary one counts as real, and any under 50 cm⁻¹ is raised to that. Estimated vibrations come from a rule of ours, which turns a gas's rigid motions into soft vibrations and is fitted to calculated ones, so their prefactors are only typical ones. On 919 calculated states, most of them outside that fit, it misses the free energy's thermal part by 12% on average (about 13-fold in a rate at 280 °C), and by far more with bulky ligands, so it's shifted to match a like calculated state where there is one. For a bulky precursor that is bonded or reacting on an insulator's layer, that shift instead comes from fits of ours to how tightly its structure is held, made on about 4,000 calculated states. With each face left out in turn, they miss those states' thermal part by 5% on average (about threefold in a rate at 250 °C). They're less sure in the most crowded states, and at a top that is no saddle. Every site is taken to cover 0.2 nm², to match the calculated one, to ignore its neighbours and to trap each molecule that strikes it while it's empty. Desorption follows from that by detailed balance. “At once” marks a constant over kT/h, about 10¹³ s⁻¹, where this theory fails and no spread is given. A reaction's rate is how fast an unreacted site is converted for good, if that were its only reaction. A product can fall back until its by-product leaves, or until a further step uses it up, which is assumed to take a second. Only the time that a site spends unreacted is counted, so a rate can exceed that step's. A layer's group that leaves as a molecule counts as lost only once it's in the gas. An H atom that splits off an arriving molecule on a metal is assumed not to return. The rate includes the wait for a molecule, so it can't exceed the collisions, and methods that all reach that limit may still differ on the barrier. Tunnelling, other conformers and a weakly bound molecule's free gliding are left out, so the spread isn't the whole error. These are single steps on an ideal face, and not rates of growth.", "celsius": [150, 250, 350], "pressures_Pa": {"precursor": 10, "inhibitor": 100, "co-reactant": 100}}, "surfaces": {"Cu(111)": {"is": "bare Cu(111)", "work_function_eV": {"r²SCAN+rVV10": 4.94}}, "SiOCH": {"is": "methylated amorphous SiO₂ (a model of SiOCH), with 2.8 Si–CH₃ and 1.4 OH per nm²", "note": "This is one patch of 1.5 nm² of one glass, whose sites differ from each other and from other patches'. It has strained small rings, and hollows about 5 Å deep. Its methyls are all on top, where a real low-k film also has them inside, and often pores.", "slab's_band_edges_from_the_vacuum_eV": {"r²SCAN+rVV10": {"highest_filled": -7.73, "lowest_empty": -1.43}, "HSE06-D3(BJ)": {"highest_filled": -8.57, "lowest_empty": -1.24}}}}, "precursor_on_the_clean_surfaces": {"Cu(111)": {"cell": "1.48 nm², 108 atoms before the gas, 3×3 k-points and 510 eV", "whole_molecule": {"shortest_distances_Å": {"its H to the face's Cu": 2.11}, "bader_charge_of_the_bound_molecule_e": 0.05, "binding_energy_eV": {"r²SCAN+rVV10": -1.17, "rev-vdW-DF2": -0.84, "optB88-vdW": -1.01, "spread": "0.33 eV (28%)"}, "vibrations": "calculated", "desorption": {"log10_prefactor_per_second_at_250_C": 17.1, "log10_rate_constant_per_second": {"r²SCAN+rVV10": [4.0, 6.5, 8.2], "rev-vdW-DF2": [7.8, 9.6, 10.8], "optB88-vdW": [5.8, 8.0, 9.5], "spread": [3.8, 3.1, 2.6]}}}, "fastest_reaction_by_r²SCAN+rVV10_at_250_C": {"equation": "Ru(dmpd)₂ → C₁₄H₂₁Ru* + H*, by C–H scission", "doubts": ["Some of these results are doubtful; see the notes after them."], "sort": "scission of one of its C–H bonds", "lengths_at_its_top_Å": {"C–H, parting": 1.71}, "bader_charge_of_the_gas's_atoms_at_its_end_e": -0.59, "barrier_eV": {"r²SCAN+rVV10": 1.17, "rev-vdW-DF2": 1.27, "optB88-vdW": 1.38, "spread": "0.21 eV (18%)"}, "reaction_energy_eV": {"r²SCAN+rVV10": -0.69, "rev-vdW-DF2": -0.13, "optB88-vdW": -0.17, "spread": "0.56 eV (81%)"}, "vibrations": "calculated", "log10_prefactor_per_second_at_250_C": 12.6, "notes_on_the_results": {"doubts": ["By r²SCAN+rVV10 at 250 °C its H could return within a second, so its rate holds only if that H is carried off."]}}, "log10_rate_of_the_fastest_reaction_per_site_per_second": {"r²SCAN+rVV10": [0.2, 0.3, 0.2], "rev-vdW-DF2": [-4.4, -3.7, -3.2], "optB88-vdW": [-3.7, -3.1, -2.7], "spread": [4.6, 4.0, 3.4]}, "other_reactions": [{"equation": "Ru(dmpd)₂ → Ru(dmpd)* + dmpd*", "doubts": ["Some of these results are doubtful; see the notes after them."], "r²SCAN+rVV10": {"reaction_energy_eV": -1.3}, "notes_on_the_results": {"doubts": ["Its top is a constrained structure, and no saddle.", "On its path the molecule comes near its periodic image, so the values include that contact."]}}]}}, "inhibitor_on_the_clean_surfaces": {"Cu(111)": {"cell": "0.88 nm², 64 atoms before the gas, 4×4 k-points and 510 eV", "whole_molecule": {"shortest_distances_Å": {"its N to the face's Cu": 2.36}, "its_most_stretched_bond": "Si–N, by 4%", "bader_charge_of_the_bound_molecule_e": 0.0, "binding_energy_eV": {"r²SCAN+rVV10": -0.93, "rev-vdW-DF2": -0.66, "optB88-vdW": -0.81, "spread": "0.27 eV (29%)"}, "vibrations": "calculated", "desorption": {"log10_prefactor_per_second_at_250_C": 18.0, "log10_rate_constant_per_second": {"r²SCAN+rVV10": [7.8, 9.7, 11.0], "rev-vdW-DF2": [11.0, 12.4, "at once"], "optB88-vdW": [9.2, 10.9, 12.0], "spread": [3.2, 2.7, null]}}}, "fastest_reaction_by_r²SCAN+rVV10_at_250_C": {"equation": "SiMe₃(NMe₂) → C₅H₁₄NSi* + H*, by C–H scission", "doubts": ["Some of these results are doubtful; see the notes after them."], "sort": "scission of one of its C–H bonds", "lengths_at_its_top_Å": {"C–H, parting": 2.1}, "bader_charge_of_the_gas's_atoms_at_its_end_e": -0.26, "barrier_eV": {"r²SCAN+rVV10": 0.96, "rev-vdW-DF2": 0.87, "optB88-vdW": 0.94, "spread": "0.09 eV (9%)"}, "top_eV": {"r²SCAN+rVV10": 0.03, "rev-vdW-DF2": 0.21, "optB88-vdW": 0.13, "spread": "0.18 eV"}, "reaction_energy_eV": {"r²SCAN+rVV10": -0.37, "rev-vdW-DF2": -0.09, "optB88-vdW": -0.17, "spread": "0.28 eV (76%)"}, "vibrations": "calculated", "log10_prefactor_per_second_at_250_C": 13.2, "notes_on_the_results": {"doubts": ["By r²SCAN+rVV10 at 250 °C its H could return within a second, so its rate holds only if that H is carried off."]}}, "log10_rate_of_the_fastest_reaction_per_site_per_second": {"r²SCAN+rVV10": [0.8, 0.7, 0.7], "rev-vdW-DF2": [-1.3, -1.0, -0.8], "optB88-vdW": [-0.3, -0.2, -0.1], "spread": [2.1, 1.7, 1.5]}, "other_reactions": [{"equation": "SiMe₃(NMe₂) → SiMe₃* + NMe₂*", "r²SCAN+rVV10": {"reaction_energy_eV": -0.45}}]}, "SiOCH": {"cell": "1.45 nm², 109 atoms before the gas, 1×1 k-points and 540 eV", "whole_molecule": {"shortest_distances_Å": {"its N to the face's H": 1.68}, "bader_charge_of_the_bound_molecule_e": 0.08, "binding_energy_eV": {"r²SCAN+rVV10": -0.84, "rev-vdW-DF2": -0.79, "optB88-vdW": -0.98, "HSE06-D3(BJ)": -0.88, "ωB97M-V": -0.82, "spread": "0.19 eV (23%)"}, "vibrations": "calculated", "desorption": {"log10_prefactor_per_second_at_250_C": 18.2, "log10_rate_constant_per_second": {"r²SCAN+rVV10": [9.3, 11.0, 12.2], "rev-vdW-DF2": [9.9, 11.5, 12.6], "optB88-vdW": [7.6, 9.7, 11.0], "HSE06-D3(BJ)": [8.8, 10.6, 11.8], "ωB97M-V": [9.5, 11.2, 12.3], "spread": [2.3, 1.8, 1.6]}}}, "fastest_reaction_by_r²SCAN+rVV10_at_250_C": {"equation": "O–H* + SiMe₃(NMe₂) → O–SiMe₃* + HNMe₂", "sort": "exchange of its NMe₂ with the face's O–H", "lengths_at_its_top_Å": {"O–H, parting": 1.65, "H–N, forming": 1.05, "Si–O, forming": 2.31}, "barrier_eV": {"r²SCAN+rVV10": 0.56, "rev-vdW-DF2": 0.52, "optB88-vdW": 0.49, "HSE06-D3(BJ)": 0.58, "ωB97M-V": 0.5, "spread": "0.09 eV (16%)"}, "top_eV": {"r²SCAN+rVV10": -0.28, "rev-vdW-DF2": -0.27, "optB88-vdW": -0.49, "HSE06-D3(BJ)": -0.3, "ωB97M-V": -0.32, "spread": "0.22 eV (79%)"}, "reaction_energy_with_the_by_product_in_the_gas_eV": {"r²SCAN+rVV10": -1.0, "rev-vdW-DF2": -0.93, "optB88-vdW": -1.06, "HSE06-D3(BJ)": -1.07, "ωB97M-V": -1.02, "spread": "0.14 eV (14%)"}, "desorption_barrier_of_the_by_product_eV": {"r²SCAN+rVV10": 0.41, "rev-vdW-DF2": 0.4, "optB88-vdW": 0.57, "HSE06-D3(BJ)": 0.46, "ωB97M-V": 0.45, "spread": "0.17 eV (41%)"}, "vibrations": "calculated", "log10_prefactor_per_second_at_250_C": 11.9}, "log10_rate_of_the_fastest_reaction_per_site_per_second": {"r²SCAN+rVV10": [0.6, 0.3, 0.0], "rev-vdW-DF2": [0.5, 0.2, 0.0], "optB88-vdW": [3.0, 2.2, 1.7], "HSE06-D3(BJ)": [0.8, 0.4, 0.2], "ωB97M-V": [1.1, 0.6, 0.4], "spread": [2.5, 2.0, 1.7]}}}, "inhibitor_layers": {"Cu(111)": {"form": "a layer of SiC₅H₁₄N from SiMe₃(NMe₂), held by C–Cu bonds (SiMe₃(NMe₂) → SiC₅H₁₄N* + ½ H₂)", "height_Å": 6.2, "bonds_to_the_face": {"C–Cu": {"for_each_molecule": 1.5, "mean_Å": 2.17}, "N–Cu": {"for_each_molecule": 0.2, "mean_Å": 2.19}}, "share_of_the_face_hidden_from_above": 0.98, "widest_opening_from_above_Å": 0.5, "widest_opening_with_one_missing_Å": 5.2, "energy_of_adding_the_first_eV": {"r²SCAN+rVV10": -0.1, "rev-vdW-DF2": 0.21, "optB88-vdW": 0.15, "spread": "0.31 eV (310%)"}, "notes_on_the_results": {"doubts": ["By r²SCAN+rVV10 this form wouldn't be taken up in 100 s at 100 Pa and then stay for a second, between 100 and 300 °C, so the layer may not form.", "At 200 °C, with the inhibitor at 100 Pa and what it gives off at 0.1 Pa, this layer's free energy is about 2.2 eV a cell above that of the clean face, by r²SCAN+rVV10 and a lone molecule's thermal terms. So it would fill only with more of the inhibitor, or less of that gas."]}}, "SiOCH": {"form": "a layer of SiC₃H₉ from SiMe₃(NMe₂), held by Si–O bonds, in place of some of the face's H (SiMe₃(NMe₂) + H* → SiC₃H₉* + C₂H₇N)", "doubts": ["Some of these results are doubtful; see the notes after them."], "molecules_in_the_cell": 1, "molecules_per_nm2": 0.7, "height_Å": 3.1, "bonds_to_the_face": {"Si–O": {"for_each_molecule": 1.0, "mean_Å": 1.65}}, "share_of_the_face_hidden_from_above": 0.2, "widest_opening_from_above_Å": 10.4, "face's_protons_left_in_the_cell": {"O–H": 1}, "energy_of_adding_the_first_eV": {"r²SCAN+rVV10": -1.0, "rev-vdW-DF2": -0.94, "optB88-vdW": -1.09, "HSE06-D3(BJ)": -1.1, "ωB97M-V": -1.03, "spread": "0.16 eV (16%)"}, "loss_by_H₂": {"equation": "C₃H₉Si* + H₂ → C₃H₁₀Si + H*", "top_eV": {"r²SCAN+rVV10": 2.55, "rev-vdW-DF2": 2.48, "optB88-vdW": 2.53, "HSE06-D3(BJ)": 2.57, "ωB97M-V": 2.67, "spread": "0.19 eV (7%)"}, "reaction_energy_with_the_by_product_in_the_gas_eV": {"r²SCAN+rVV10": 1.37, "rev-vdW-DF2": 1.31, "optB88-vdW": 1.5, "HSE06-D3(BJ)": 1.38, "ωB97M-V": 1.38, "spread": "0.19 eV (14%)"}, "vibrations": "calculated", "log10_rate_per_molecule_per_second": {"r²SCAN+rVV10": [-27.3, -21.4, -17.4], "rev-vdW-DF2": [-26.5, -20.7, -16.8], "optB88-vdW": [-27.1, -21.2, -17.2], "HSE06-D3(BJ)": [-27.5, -21.5, -17.5], "ωB97M-V": [-28.8, -22.6, -18.4], "spread": [2.3, 1.9, 1.6]}}, "notes_on_the_results": {"doubts": ["One more molecule can be added, and only our criterion on its energy stops the layer there."]}}}, "precursor_on_a_full_layer": {"Cu(111)": "It wasn't calculated, since this layer isn't shown to stay at any of these temperatures, by any of the methods.", "SiOCH": {"cell": "1.45 nm², with 121 atoms in the slab and its layer, 1×1 k-points and a cutoff of 540 eV", "whole_molecule": {"shortest_distances_Å": {"its H to the face's O": 2.55}, "height_of_its_Ru_above_the_undisturbed_layer's_highest_heavy_atom_Å": 1.2, "bader_charge_of_the_bound_molecule_e": 0.01, "binding_energy_eV": {"r²SCAN+rVV10": -0.66, "rev-vdW-DF2": -0.62, "optB88-vdW": -0.9, "HSE06-D3(BJ)": -0.75, "ωB97M-V": -0.75, "spread": "0.28 eV (42%)"}, "vibrations": "estimated", "desorption": {"log10_rate_constant_per_second": {"r²SCAN+rVV10": [12.4, "at once", "at once"], "rev-vdW-DF2": [12.9, "at once", "at once"], "optB88-vdW": [9.5, 11.3, 12.5], "HSE06-D3(BJ)": [11.3, 12.8, "at once"], "ωB97M-V": [11.4, 12.8, "at once"], "spread": [3.4, null, null]}}}, "fastest_reaction_by_r²SCAN+rVV10_at_250_C": {"equation": "O–H* + Ru(dmpd)₂ → O–Ru(dmpd)* + Hdmpd", "sort": "exchange of its dmpd with the face's O–H", "lengths_at_its_top_Å": {"O–H, parting": 1.25, "H–C, forming": 1.36, "Ru–O, forming": 2.4}, "barrier_eV": {"r²SCAN+rVV10": 1.64, "rev-vdW-DF2": 1.68, "optB88-vdW": 1.48, "HSE06-D3(BJ)": 1.79, "ωB97M-V": 1.78, "spread": "0.31 eV (19%)"}, "top_eV": {"r²SCAN+rVV10": 0.97, "rev-vdW-DF2": 1.07, "optB88-vdW": 0.58, "HSE06-D3(BJ)": 1.04, "ωB97M-V": 1.03, "spread": "0.49 eV (51%)"}, "reaction_energy_with_the_by_product_in_the_gas_eV": {"r²SCAN+rVV10": 1.33, "rev-vdW-DF2": 1.39, "optB88-vdW": 0.99, "HSE06-D3(BJ)": 1.21, "ωB97M-V": 1.2, "spread": "0.40 eV (30%)"}, "desorption_barrier_of_the_by_product_eV": {"r²SCAN+rVV10": 1.03, "rev-vdW-DF2": 0.98, "optB88-vdW": 1.16, "HSE06-D3(BJ)": 0.82, "ωB97M-V": 0.91, "spread": "0.34 eV (33%)"}, "vibrations": "calculated and estimated", "log10_prefactor_per_second_at_250_C": 13.9}, "log10_rate_of_the_fastest_reaction_per_site_per_second": {"r²SCAN+rVV10": [-12.5, -10.4, -8.9], "rev-vdW-DF2": [-13.7, -11.3, -9.6], "optB88-vdW": [-7.9, -6.6, -5.7], "HSE06-D3(BJ)": [-13.3, -11.0, -9.4], "ωB97M-V": [-13.2, -10.9, -9.3], "spread": [5.8, 4.7, 3.9]}}}, "precursor_on_a_layer_with_one_molecule_missing": {"Cu(111)": "It wasn't calculated, since this layer isn't shown to stay at any of these temperatures, by any of the methods.", "SiOCH": "The cell holds one molecule, so this is the clean surface."}, "comparison": {"about": "These are calculated steps on ideal slabs, and no forecast of whether or where a film grows, even where the methods agree. A rule that we built on such steps called 22 of 50 published cases of selective deposition rightly (44%), where always saying “no selectivity” gets 25. What follows comes from the same states as the rates above. The precursor's uptake is how often an empty site gains it for at least a second. Where the bound molecule stays that long, every collision is assumed to count, less any that a calculated saddle before that state turns back. Otherwise it's the collisions times the chance of its likeliest reaction that leaves its central atom there. It has a range where a product can fall back or carry that atom off, or where the whole molecule, if it ignored its neighbours, would fill most sites but leaves within a second, as the further step that uses that state up takes a second or no time. Where r²SCAN+rVV10 has a by-product leave within that second, its calculated exit is the further step, and gives no range. By our own criterion the inhibitor stays where a lone molecule takes the layer's form within 100 s at 100 Pa, and then can't return to the gas within a second. A form that loses an H to a metal, or an acidic one to a bare metallic nitride's N or a metal's adsorbed O (whose hop to the metal is assumed), stays instead unless it's over 0.2 eV uphill in free energy, with that H adsorbed or gone as H₂ at 0.1 Pa, and always where we lack the H's energy. The layer is then taken to be complete, unless heat removes one of its molecules, or takes one over the top of a scission on a metal (other than a β hydrogen's), within a second, which may only thin it, and the precursor then has no rate. Nor has it where a form that wouldn't last crosses such a top, or loses one of two fragments other than H, sooner than it returns to the gas. Otherwise, where no form stays the surface is taken to be clean, though a few molecules may still break there, and where only another form does, whose layer wasn't calculated, the precursor has no rate. A layer is full by our own cut-off on what a further molecule gains, and a missing molecule's site is as it was before the inhibitor came. Further bonds, cross-links and reactions of a molecule's leftover ligands are left out, and only a few sorts of loss were searched. A form that has given off a by-product is assumed not to return, though on a hydroxylated oxide it might, by taking a neighbouring OH's proton.", "the_inhibitor's_fate": {"Cu(111)": {"r²SCAN+rVV10": ["doesn't stay", "doesn't stay", "doesn't stay"], "rev-vdW-DF2": ["doesn't stay", "doesn't stay", "doesn't stay"], "optB88-vdW": ["doesn't stay", "doesn't stay", "doesn't stay"]}, "SiOCH": {"note": "These leave out its decomposition, which has no calculated rate.", "r²SCAN+rVV10": ["stays", "stays", "stays"], "rev-vdW-DF2": ["stays", "stays", "stays"], "optB88-vdW": ["stays", "stays", "stays"], "HSE06-D3(BJ)": ["stays", "stays", "stays"], "ωB97M-V": ["stays", "stays", "stays"]}}, "log10_of_the_precursor's_uptake_on_Cu(111)_over_that_on_SiOCH": {"without the inhibitor": {"r²SCAN+rVV10": ["7.2 to 10.8", 5.7, 4.8], "rev-vdW-DF2": [3.0, 2.4, 2.0], "optB88-vdW": [-0.2, -0.3, -0.2], "spread": [11.0, 6.0, 5.0]}}, "at_250_C": {"the inhibitor": "By r²SCAN+rVV10, on Cu(111) the inhibitor doesn't stay, and on SiOCH it stays. On SiOCH one more molecule would still lower the free energy, by about 0.4 eV, so a real layer may be denser, and may block better. On SiOCH the layer that we call full hides only 20% of the face, not counting any groups of the face's own. On SiOCH no rate is given for the layer's loss by heat.", "without the inhibitor": "By r²SCAN+rVV10, on Cu(111) the precursor is taken up by reacting (Ru(dmpd)₂ → C₁₄H₂₁Ru* + H*, by C–H scission), at about 10^0 s⁻¹. On Cu(111) that holds only if the H that it loses doesn't return, which is unlikely unless it reacts further, as the step is uphill in free energy even with that H gone as H₂. On SiOCH the precursor is taken up by reacting (O–H* + Ru(dmpd)₂ → O–Ru(dmpd)* + Hdmpd), at about 10^-5 s⁻¹. On SiOCH that reaction may have an easier way than the one that is given, so the rate may be too low. Its calculated uptake is at least tenfold faster on Cu(111) by r²SCAN+rVV10 and rev-vdW-DF2, but within tenfold on the two by optB88-vdW."}}, "run_times": {"about": "Measured hours of all the calculations that this pair draws on, most of which other records share. A card is a GPU.", "programs": ["dft", "dft", "PET-MAD-S 1.6.0", "dft-python", "simple-dftd3 1.7"], "r²SCAN+rVV10": {"core_hours": 2364.02, "card_hours": 0.41}, "rev-vdW-DF2": {"core_hours": 159.38}, "optB88-vdW": {"core_hours": 181.79}, "HSE06-D3(BJ)": {"core_hours": 20.56, "card_hours": 0.09}, "ωB97M-V": {"core_hours": 163.89, "card_hours": 0.18}, "searches, and other runs": {"core_hours": 497.95, "card_hours": 0.14}}}